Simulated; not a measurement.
{"formula": "CuGaBrCl3", "space_group": "P1", "property": "relaxed structure and formation energy", "method": {"name": "r²SCAN+rVV10", "program": "dft"}, "notes": ["A learned potential took the relaxation's first steps, and DFT finished it. No distortion of lower symmetry was looked for, except any that an order of spins or orbitals brings, so the crystal may be unstable against one.", "The hull is built from a list of measured and predicted phases of these elements, in the same method. Most of those were relaxed by a learned potential and then loosely by DFT, which in a few left the potential's cell as it was.", "In our tests the cohesive energies of 22 transition metals missed by 0.4 eV per atom on average, and a compound carries its elements' errors in proportion.", "A label such as Cl1 counts that element's sites, in the structure's order.", "The formation energy is relative to fcc Cu, α-Ga, solid Br₂ and Cl₂ molecules.", "Our list of phases has no other structure of this formula, so none was compared.", "r²SCAN binds monovalent Cu in halides too weakly against divalent Cu and the metal, by 0.3 to 0.5 eV for each Cu atom in our tests against measurement. So it makes the real CuCl, CuBr and CuI unstable, and halides with less Cu too stable.", "r²SCAN+rVV10 puts Cu's and Ag's filled d levels too high, so such a compound's gap is typically 1 to 2 eV too narrow, and can close."], "values": {"formation_energy_eV_per_atom": -1.053, "energy_above_hull_meV_per_atom": 2, "cohesive_energy_eV_per_atom": 3.15, "band_gap_eV": 2.29, "gap_is_direct": false, "least_direct_gap_eV": 2.3, "density_g_per_cm3": 3.58, "volume_Å3_per_atom": 24.67, "magnetic_order": "none", "dimensions_of_bonding": 3, "is_polar": true, "nearest_neighbours_Å": {"Ga–Cl": 2.2, "Cu–Cl": 2.3, "Ga–Br": 2.33}, "neighbours": {"Cu": "3 Cl at 2.30 Å and 1 Br at 2.43 Å [CuCl₃Br tetrahedron, angles 105 to 113°]", "Ga": "3 Cl at 2.20 Å and 1 Br at 2.33 Å [GaCl₃Br tetrahedron]", "Br": "1 Ga at 2.33 Å and 1 Cu at 2.43 Å (Ga–Br–Cu 107°)", "Cl1": "1 Ga at 2.20 Å and 1 Cu at 2.30 Å (Ga–Cl–Cu 109°)", "Cl2": "1 Ga at 2.20 Å and 1 Cu at 2.30 Å (Ga–Cl–Cu 111°)", "Cl3": "1 Ga at 2.20 Å and 1 Cu at 2.30 Å (Ga–Cl–Cu 109°)"}, "shortest_distances_of_other_pairs_Å": {"Cu–Ga": 3.66}, "lowest_mixture_of_other_formulas": [{"formula": "CuGaCl4", "space_group": "P-42c", "share_of_atoms": 0.75, "formation_energy_eV_per_atom": -1.156, "structure_is_from": "the Materials Project"}, {"formula": "CuGaBr4", "space_group": "P-42c", "share_of_atoms": 0.25, "formation_energy_eV_per_atom": -0.753, "structure_is_from": "the Materials Project"}], "energy_above_that_mixture_meV_per_atom": 2}, "structure": {"cell": {"a": 5.367, "b": 5.351, "c": 6.341, "alpha": 65.41, "beta": 66.13, "gamma": 90.4}, "sites": [["Cu", "1a", 0, 0, 0], ["Ga", "1a", 0.7646, 0.2513, 0.4912], ["Br", "1a", 0.3955, 0.8615, 0.7453], ["Cl", "1a", 0.1255, 0.1408, 0.2469], ["Cl", "1a", 0.6435, 0.6071, 0.2458], ["Cl", "1a", 0.8793, 0.3727, 0.7369]], "relaxed_in": "r²SCAN+rVV10", "before_relaxation": {"source": "a calculated one from the Open Quantum Materials Database", "space_group": "P1", "cell": {"a": 5.616, "b": 5.616, "c": 6.475, "alpha": 64.34, "beta": 65.27, "gamma": 89.96}, "sites": [["Cu", "1a", 0, 0, 0], ["Ga", "1a", 0.7649, 0.2555, 0.4898], ["Br", "1a", 0.3949, 0.8826, 0.744], ["Cl", "1a", 0.1065, 0.1383, 0.2486], ["Cl", "1a", 0.6562, 0.6122, 0.246], ["Cl", "1a", 0.8714, 0.3555, 0.7416]]}}, "notes_on_the_results": {"notes": ["Through its 1 Br and 3 Cl, Cu shares corners with 4 Ga. Through its 1 Br and 3 Cl, Ga shares corners with 4 Cu.", "No moments survive from a start with parallel spins.", "The band gap is indirect, from the zone-boundary point k = (0.5, 0.5, 0.5) to Γ. The least direct gap lies at Γ. Here k is in the reciprocal axes of the conventional cell."], "on_the_method": {"known_error": "On compounds with a large volume per atom in our tests, it missed measured formation enthalpies by 0.06 eV per atom and volumes by 1.7% on average. Its competing phases and elements may have used any of our builds. Put on one zero, their energies agreed within 0.13 meV per atom in nine of ten, but about one magnetic run in fifty ended in another state."}}, "run_times": {"relaxation_and_ground_state": ["The learned potential PET-MAD, first guess at the structure, which DFT may not use (6 atoms): 11 s on 4 vCPUs (Intel Xeon).", "r²SCAN+rVV10 single point (6 atoms, 4×4×4 k-mesh, spin-polarised): 19 s on 4 vCPUs (AMD EPYC).", "r²SCAN+rVV10 single point (6 atoms, 294 k-points): 9 s on 16 vCPUs (AMD EPYC).", "r²SCAN+rVV10 relaxation (6 atoms, 4×4×4 k-mesh, 6 steps): 10 s on 16 vCPUs (Intel Xeon).", "r²SCAN+rVV10 single point with band energies (6 atoms, 72 k-points, bands at 245 k-points): 8 s on 16 vCPUs (AMD EPYC).", "r²SCAN+rVV10 single point with band energies (6 atoms, 72 k-points, bands at 29 k-points): 14 s on 4 vCPUs (AMD EPYC).", "Together these used 10 vCPU-minutes."]}}